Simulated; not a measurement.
{"formula": "Pt8In2Sb", "space_group": "P4/mmm", "property": "Mössbauer parameters", "of": {"nucleus": "121Sb"}, "method": {"name": "r²SCAN", "program": "dft", "known_error": "In our tests its isomer shifts missed 16 measured ones by 0.5 mm/s on average, and its quadrupole couplings missed 83 measured ones of various elements, three of them Sb's, by 10% in the median."}, "notes": ["The parameters are for atoms at rest. Velocities are for the γ ray of 37.13 keV. The coupling is eQVzz, for the ground level's tabulated quadrupole moment Q of −543 mb (Stone, IAEA, INDC(NDS)-0833, 2021).", "The isomer shift is against InSb, from the density at the nucleus by a straight line that is fitted to the measured shifts of 16 sites. In our tests that line put InSb itself at +0.47 mm/s, and not at zero. How well it ranks similar crystals hasn't been tested.", "Spin–orbit coupling is left out, which can move the gradients at and beside Pt, In and Sb. In our tests it moved some heavy elements' by next to nothing, and Bi's in Bi₂Se₃ by over half."], "caution": "Some of these results are doubtful; see the notes after them.", "values": {"sites": {"Sb": {"isomer_shift_mm_per_s": 2.92, "quadrupole_coupling_mm_per_s": 0.53}}}, "structure": {"cell": {"a": 4.021, "c": 11.586}, "sites": [["Pt", "2e", 0, 0.5, 0.5], ["Pt", "2g", 0, 0, 0.328], ["Pt", "4i", 0, 0.5, 0.1534], ["In", "2h", 0.5, 0.5, 0.3268], ["Sb", "1a", 0, 0, 0]], "relaxed_in": "r²SCAN", "starting_structure": "a calculated one, made by putting other elements into a structure from the Materials Project or the Crystallography Open Database and relaxing it with the learned potential PET-OMat"}, "ground_state": {"method": "r²SCAN", "program": "dft", "energy_above_hull_meV_per_atom": 0, "magnetic_order": "none"}, "notes_on_the_results": {"notes": ["At Sb, a coarser mesh of k-points changes the quadrupole coupling by 0.18 mm/s.", "So its gradient, in 10²¹ V/m², isn't given as a value: Vzz = −1.20 along c and η = 0.", "By Löwdin's projections, Sb's valence shell holds 1.55 s and 3.36 p electrons, of which the p orbital along the axis of Vzz holds 1.14 electrons, and the two across it 1.11 each on average. These counts move charge from anions to cations, so they compare only between sites with like neighbours, and to about 0.03 electron. In our tests an imbalance of under 0.2 electron followed the gradient poorly. In a few test crystals an s electron was worth about −19 mm/s of shift, and a p electron +1."]}, "run_times": {"this_property": ["r²SCAN single point with electric field gradients (11 atoms, 968 k-points): 12 s on 16 vCPUs (AMD EPYC).", "r²SCAN single point with electric field gradients (11 atoms, 432 k-points): 24 s on 4 vCPUs (AMD EPYC).", "r²SCAN single point (11 atoms, 432 k-points): 35 s on 4 vCPUs (AMD EPYC).", "Together these used 7.1 vCPU-minutes."]}}